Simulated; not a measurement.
{"formula": "Ba2YCu4O8", "space_group": "Cmmm", "property": "plasma frequency and Fermi velocity", "method": {"name": "r²SCAN", "program": "The DFT code and BoltzTraP2 26.3.1", "known_error": "In our tests on 28 metals, its plasma frequencies missed the measured ones by 13% in the median and were mostly too high, most of all in the magnets Fe and FeSn, at 1.7 and 2.6 times the measured."}, "notes": ["BoltzTraP2 interpolated the bands from 1138 irreducible k-points. The sums over the Fermi surface are at 300 K, without spin–orbit coupling. The plasma frequency is Drude's, unscreened. All electrons are taken to have one mean free path λ, which isn't calculated. Correlations that make electrons heavier are left out.", "These are the figures of the magnetic order that is given, and can change much with that order.", "The remaining notes are on the crystal's structure and ground state.", "Without a U, r²SCAN can turn an insulating oxide or halide with moments into a metal.", "r²SCAN can give a metal moments that are too large, or that the real one lacks, and can choose the wrong order."], "caution": "Some of these results are doubtful; see the notes after them.", "values": {"plasma_frequency_eV": 2.38, "rms_fermi_velocity_1e5_m_per_s": 4.43, "resistivity_times_mean_free_path_1e-16_ohm_m2": 40.0, "lowest_plasma_frequency_eV": 0.53, "highest_plasma_frequency_eV": 3.94, "resistivity_times_mean_free_path_along_best_axis_1e-16_ohm_m2": 15.1, "resistivity_times_mean_free_path_along_worst_axis_1e-16_ohm_m2": 703}, "structure": {"cell": {"a": 3.854, "b": 27.102, "c": 3.857}, "sites": [["Ba", "4i", 0, 0.1352, 0], ["Y", "2a", 0, 0, 0], ["Cu", "4j", 0, 0.2872, 0.5], ["Cu", "4j", 0, 0.4389, 0.5], ["O", "4i", 0, 0.4472, 0], ["O", "4j", 0, 0.0525, 0.5], ["O", "4j", 0, 0.2182, 0.5], ["O", "4j", 0, 0.3543, 0.5]], "relaxed_in": "r²SCAN", "starting_structure": "a measured one from the Crystallography Open Database"}, "ground_state": {"method": "r²SCAN", "program": "dft", "energy_above_hull_meV_per_atom": 0, "magnetic_order": "antiferromagnetic"}, "notes_on_the_results": {"notes": ["The plasma frequency is 3.94 eV along a, 1.08 along c and 0.53 along b, with a root mean square of 2.38.", "The resistivity times λ is 15.1 × 10⁻¹⁶ Ω m² along a, 135 along c and 703 along b, with a harmonic mean of 40.0.", "Its free electrons move almost only along one direction. Such a metal often opens a gap by a Peierls distortion, which needs a larger cell or less symmetry than the relaxation allows.", "The remaining notes are on the crystal's structure and ground state.", "Learned potentials relaxed some other structures of this formula and put them higher, and DFT didn't calculate them, so one may still be lower."]}, "run_times": {"this_property": ["r²SCAN single point with band energies, 14 runs (30 atoms, 242 k-points, spin-polarised): from 88 s (bands at 59 k-points) to 3.5 min (bands at 285 k-points) on 16 vCPUs (AMD EPYC), summing to 31 min.", "BoltzTraP2, band interpolation and Boltzmann transport, 4 runs (30 atoms, 10 bands): from 3 s (59 irreducible k-points) to 10 s (1,138 irreducible k-points) on 4 vCPUs (AMD EPYC), summing to 20 s.", "Together these used 8.3 vCPU-hours."]}}